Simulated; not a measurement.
{"formula": "ZnS", "space_group": "F-43m", "property": "point defect", "of": {"defect": "N on S's site"}, "method": {"name": "r²SCAN supercell at one k-point, searched from several starting structures in PBEsol, corrected for its size, and set against HSE06's band edges", "program": "VASP 6.6.1, with our DFT code for the band edges and the permittivity, and pydefect 0.10.1 for the correction", "known_error": "Twenty-four acceptors' levels were 0.26 eV from measured ones on average, and mostly too deep, and localised holes were up to 0.8 eV too deep; formation energies were 0.5 eV off for Schottky and Frenkel pairs, nearly all in halides, and a like calculation of neutral oxygen vacancies was 0.8 eV off."}, "notes": ["The remaining notes are on the crystal's structure and ground state.", "The gap in r²SCAN is typically 20 to 30% too narrow, by our tests."], "caution": "Some of these results are doubtful; see the notes after them.", "structure": {"cell": {"a": 5.39}, "sites": [["Zn", "4a", 0, 0, 0], ["S", "4c", 0.25, 0.25, 0.25]], "relaxed_in": "r²SCAN", "starting_structure": "a measured one from the Crystallography Open Database"}, "values": {"host_band_gap_eV": 3.37, "stable_charges": [0, -1], "further_charges_may_be_stable": true, "transition_levels": [{"charges": "0/-1", "above_valence_band_eV": null, "below_conduction_band_eV": null}], "formation_energy_with_fermi_level_at_valence_band_top_eV": {"+2": 3.09, "+1": 3.12, "0": null, "-1": 3.25}, "formation_energy_with_fermi_level_in_mid_gap_eV": 1.57, "growth_for_these_energies": {"favours_the_defect": "most", "chemical_potentials_from_elements_at_0_K_eV": {"N": -1.03, "S": -1.96}, "in_equilibrium_with": ["N₂ gas at 1000 K and 1 bar", "elemental Zn"]}, "unpaired_electrons": {"0": 1, "-1": 0}}, "ground_state": {"method": "r²SCAN", "program": "our DFT code", "energy_above_hull_meV_per_atom": 0, "magnetic_order": "none"}, "notes_on_the_results": {"notes": ["Charges from +3 to −1 were calculated, in a supercell of 54 atoms whose images lie 11.4 Å apart. There, at one mean-value k-point, away from Γ, VASP relaxed 14 defect structures with PBEsol, and then, with r²SCAN, the best at each charge that the defect held. A relaxation stops, often at its first step in the second functional, once it is predicted to gain under 4 meV more in the first or 8 meV in the second, and that gain is counted. One that runs out of steps may have up to 50 meV left. The size correction (after Kumagai and Oba) uses a static permittivity of 8.5.", "Aligned by the mean electrostatic potential, HSE06's valence-band top lies 0.46 eV below r²SCAN's, and its conduction-band bottom 0.20 eV above r²SCAN's, whose gap is 2.71 eV with the supercell's settings. Unless it is said below, a deep level stays put while those edges move, so its depth changes by that edge's shift.", "With r²SCAN, VASP also ran the states that are stable or nearly so in a larger supercell, of 128 atoms whose images lie 15.2 Å apart, but at a charge of 0, a carrier that was held in the first cell didn't stay localised there. So they all keep the first cell's energies, of which that state's is less sure than usual.", "It isn't known whether the defect can turn positive.", "At a charge of −1, it has 4 Zn at 1.97 Å, where S had 4 Zn at 2.33 Å. At a charge of 0 the defect has the localised hole. 34% of its orbital is on one N, with 14% in all on two S and 14% in all on two Zn nearby. The N's 4 bonds to Zn, of 1.97 Å, lengthen by between 0.00 and 0.25 Å.", "At a charge of +1 it or the atoms near it can rearrange, but the best such structure that was found misses being stable by 0.31 eV where it comes nearest: it has 1 S at 1.82 Å and 3 Zn at 2.02 to 2.05 Å, where S had 4 Zn at 2.33 Å, and lies 1.1 Å off the site, and one S atom has moved 1.0 Å towards the defect's site.", "The following capture's numbers are only for information, and aren't settled, since the energy of one of its two charges isn't. At a charge of 0 the defect can capture an electron from the conduction-band bottom, which frees 2.93 eV. The atoms then move, by 2.2 amu^½ Å in mass-weighted distance, and give 0.52 eV to phonons, so the emission peaks at 2.41 eV. Of that relaxation, 0.14 eV is the correction for the cell's size, mostly for the ions' polarisation beyond it. The motion and its forces are only those within the cell. By the forces that set off that motion, the phonons' mean energy is 36 meV, and so the Huang–Rhys factor is 15. That makes the band 0.32 eV wide at half its height in the cold, and 0.42 eV at 300 K. The two states' parabolas cross 2.8 eV up, which is the classical barrier to capture without light. Any error in HSE06's gap passes into these energies.", "At a charge of 0 the hole was trapped only in the first supercell, so it may be shallow, and that charge's energy and levels aren't settled.", "These numbers aren't settled, and are only for information. With the Fermi level at the valence-band top, the formation energy came out at 2.82 eV at a charge of 0. A localised carrier's energy is from an orbital of the distorted cell without it, and moves with its band edge from r²SCAN to HSE06. Counted from the valence-band top, the runs put the level (0/−1) at 0.44 eV.", "N₂ is taken as no richer than at 1000 K and 1 bar, and all else is at 0 K. With the Fermi level less than 0.12 eV below the conduction-band bottom its energy is below zero, so it would form until it had pushed the Fermi level back.", "Only the nearest neighbours are listed, so longer bonds may be left out. HSE06 often makes so wide a gap too narrow, by a few tenths of an eV or, in the widest, by over 2 eV, so levels may lie further from one edge or both than is given, and one just inside the true gap may be missed. The edges' error also passes into the formation energies of charged states, and of those with a shallow or localised carrier."]}, "run_times": {"this_property": ["Our DFT code, r²SCAN single point (2 atoms, 6×6×6 k-mesh): 4 s on 4 vCPUs (AMD EPYC).", "Our DFT code, HSE06 single point (2 atoms, 6×6×6 k-mesh): 4 s on 16 vCPUs (AMD EPYC).", "Our DFT code, r²SCAN single point with band energies (2 atoms, 432 k-points, bands at 4 k-points): 3 s on 4 vCPUs (AMD EPYC).", "Our DFT code, r²SCAN DFPT Γ-point phonons, permittivity and Born charges with their ground state (2 atoms, 7×7×7 k-mesh, 7×7×7 k-mesh for the density and further k-points of its own for the field's response): 7 s on 4 vCPUs (AMD EPYC).", "pydefect, finite-size charge corrections, 21 runs: 2 to 4 s each on 4 vCPUs, summing to 47 s.", "Its runs, timed or not, include those on the perfect crystal, and any on an element, but not those behind its hull of competing phases."]}}